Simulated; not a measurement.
{"material": "amorphous SiO₂/largely crystalline HfO₂ with an oxide layer of 75% Ta and 25% Sr", "family": "dipole layers between amorphous silica and largely crystalline hafnia", "design": {"dopant": "Ta", "codopant": "Sr", "share": 25}, "added_cations_1e14_per_cm2": {"Sr": 1.81, "Ta": 5.44}, "method": "Learned potentials made this structure. NEP89 quenched the two films, and PET-MAD relaxed them, and then, with every mass set to 25 u, melted the middle of the stack at 5000 K, held it at 3200 K for 4.5 ps, cooled it to 1400 K in 9 ps and then to 100 K, and relaxed it. r²SCAN at 500 eV (PAW, Γ point, dipole correction) then relaxed it for up to 12 steps, towards 0.12 eV/Å. Atoms tagged 0 stayed where the potentials put them, and those tagged 2 moved as one body. The undoped stacks' and crystalline oxides' values were calculated beforehand in the DFT code, with the same PAW files. A threshold shift is the vacuum step of a blank, which is the same stack with a layer of HfO₂, less this stack's.", "check_against_measurements": "This method missed its check: for six elements, differences between mean shifts were 0.32 V off, where 0.25 was allowed and predicting no change gives 0.44. That supports a large change's direction, and not its size. The other quantities are unchecked. Measured with Sr alone, in other stacks: the most negative of five caps of unknown dose (Kirsch et al., Applied Physics Letters, 2008), whose shifts were 0.25 to 0.6 V in size (Sivasubramani et al., VLSI Symposium 2007).", "limits": "There is no silicon channel, gate metal or fixed charge, and the layer was put at the interface by hand. The potentials have no explicit long-range electrostatics. PET-MAD's energies favour large dipoles more than r²SCAN's do, so it probably exaggerates differences between layers. The slab's free faces can set its gap. The melt's height is fixed by an assumed volume for each oxide, which the added thickness mostly repeats.", "note": "This is one small glass. Its step scatters from glass to glass by 0.6 to 1.2 V, depending on the layer, so only the mean of many is a prediction. A state's shares are as the DFT code divides it among the atoms, and another division would give other shares.", "zero_of_the_shifts": "The blank only adds HfO₂ to HfO₂, which should shift nothing, yet its vacuum step lies 0.26 ± 0.05 V from that of the stack with no layer, for an unknown cause. So the zero of these shifts is unsure by about that much, and those from the blank were mostly more negative than the measured ones.", "threshold_shift_of_all_cells_V": {"mean": -0.465, "standard_error": 0.065, "cells": 127, "mean_from_the_stack_with_no_layer": -0.205}, "r2SCAN": {"vacuum_step_hafnia_less_silica_eV": -2.215, "slab_gap_eV": 3.037, "highest_filled_state_shares": {"O": 0.94, "Si": 0.05, "Hf": 0.0, "Ta": 0.0, "Sr": 0.01}, "lowest_empty_state_shares": {"O": 0.32, "Si": 0.0, "Hf": 0.12, "Ta": 0.56, "Sr": 0.0}, "threshold_shift_V": 0.819, "largest_force_left_eV_per_angstrom": 0.249, "dopants": {"Sr": {"effective_coordination_number": 4.3, "oxygen_bond_angstrom": 2.518, "share_of_its_oxygens_on_Si": 0.75, "share_of_its_oxygens_on_Hf": 0.0}, "Ta": {"effective_coordination_number": 4.84, "oxygen_bond_angstrom": 1.917, "share_of_its_oxygens_on_Si": 0.19, "share_of_its_oxygens_on_Hf": 0.58}}, "Si_O_Si_bridges": 42, "oxygens_on_one_Si": 13, "O_O_bonds": 0}, "structure_from_the_learned_potentials": {"cell_angstrom": [10.5, 10.5, 30.0], "elements": "O O Si O Si O O O O O Si Si O O O O O O O Si O O Si O O O O O Si O O O O Si O Si O Si O O Si O O O Si O O O Si O Si Si Si Si Si O O O O O O O O O Si Si Si Si O Si O Si O O O Hf O O O O O O O Hf Hf O O O O O Hf Hf O O O O O O Hf Hf O O Hf O Hf O O Hf Hf O Hf Hf O O Hf O Hf O O Hf O O O O O O Hf O Hf O O Hf O O O Hf O Hf Hf O O Hf Hf O Ta Ta O O O O O O O Ta O Ta O O O O Ta O Ta O O Sr Sr O O", "tags": "1110110010000111110001001100101010111010100110110100000000110000011111112122121211122221112122111121111112211221122212222121222211221112112221121111111111111111111111111", "positions_angstrom": [[7.926, 4.268, 15.586], [10.126, 4.706, 9.603], [1.355, 0.727, 9.5], [2.556, 7.418, 8.861], [3.979, 6.94, 19.449], [2.846, 0.251, 14.539], [2.048, 0.667, 8.034], [3.734, 3.728, 6.1], [1.332, 9.622, 9.97], [0.396, 8.59, 7.816], [4.088, 7.032, 8.51], [5.14, 9.681, 6.981], [4.251, 5.845, 7.423], [5.963, 2.259, 11.924], [2.753, 6.141, 15.438], [8.019, 4.002, 12.472], [0.134, 7.324, 10.007], [0.477, 5.678, 11.92], [7.866, 5.01, 7.711], [4.957, 4.532, 6.785], [5.914, 10.472, 8.183], [8.242, 10.425, 9.476], [1.022, 4.642, 8.674], [4.654, 8.32, 7.721], [8.549, 1.996, 10.986], [6.063, 9.125, 10.269], [7.579, 8.41, 8.012], [7.849, 2.363, 8.451], [7.55, 0.17, 13.743], [9.134, 9.117, 5.939], [8.972, 9.833, 13.766], [1.551, 3.405, 7.762], [7.106, 4.286, 10.045], [1.189, 8.236, 9.164], [6.764, 9.962, 12.539], [10.008, 5.989, 10.623], [4.103, 9.973, 12.277], [7.139, 3.821, 8.531], [1.976, 3.773, 12.586], [9.204, 5.132, 5.568], [1.983, 4.995, 11.589], [6.347, 9.361, 5.906], [3.873, 10.435, 6.308], [2.084, 4.841, 9.919], [5.543, 9.254, 11.792], [7.524, 7.031, 5.825], [6.461, 4.907, 18.52], [10.341, 1.341, 9.185], [2.306, 0.413, 6.45], [2.143, 1.555, 10.561], [7.704, 5.474, 6.163], [7.001, 9.549, 9.006], [0.225, 5.644, 5.956], [2.143, 3.384, 6.22], [7.676, 8.526, 6.386], [5.615, 3.677, 8.002], [6.231, 4.824, 5.756], [2.024, 1.841, 5.717], [4.848, 6.599, 9.858], [8.076, 1.674, 13.483], [0.423, 7.21, 5.5], [0.58, 5.734, 7.55], [1.295, 9.807, 5.784], [1.266, 4.502, 5.391], [0.193, 8.676, 6.225], [4.746, 6.419, 11.469], [7.356, 5.046, 11.413], [8.77, 1.454, 9.489], [8.485, 6.206, 11.169], [7.497, 2.439, 12.144], [5.244, 7.745, 12.21], [3.168, 9.478, 13.577], [9.262, 6.933, 22.774], [0.548, 0.26, 20.862], [7.513, 9.686, 24.548], [5.766, 8.397, 24.168], [4.051, 3.035, 20.759], [2.267, 4.413, 22.584], [2.355, 7.522, 19.36], [4.017, 2.003, 24.606], [9.317, 8.004, 18.84], [0.861, 4.169, 16.03], [1.699, 5.026, 18.762], [9.269, 3.154, 24.172], [0.514, 0.569, 23.073], [5.771, 4.405, 22.587], [0.518, 2.003, 24.601], [9.238, 2.639, 18.928], [7.85, 6.714, 17.104], [7.376, 5.516, 20.939], [9.264, 8.398, 24.166], [9.285, 9.437, 20.498], [4.01, 9.687, 24.542], [7.514, 7.246, 24.594], [4.033, 5.575, 20.463], [0.482, 6.804, 17.244], [4.068, 0.22, 20.897], [2.743, 8.664, 16.706], [7.514, 5.814, 23.068], [0.532, 1.452, 19.033], [7.543, 0.317, 20.92], [4.031, 8.198, 20.746], [5.806, 9.197, 20.536], [0.572, 5.469, 21.004], [2.243, 9.273, 20.52], [4.012, 7.248, 24.594], [4.015, 4.443, 24.54], [2.272, 4.002, 20.433], [9.344, 8.085, 16.771], [0.51, 9.689, 24.538], [4.013, 5.816, 23.068], [7.57, 6.689, 19.3], [7.6, 8.226, 20.689], [7.519, 2.001, 24.609], [4.015, 0.569, 23.08], [0.516, 4.444, 24.535], [4.04, 1.402, 19.255], [5.768, 9.656, 22.589], [2.265, 6.936, 22.77], [5.769, 3.152, 24.174], [2.268, 1.684, 22.786], [0.548, 2.941, 20.628], [5.764, 6.93, 22.778], [0.438, 8.241, 20.764], [2.262, 9.659, 22.584], [9.267, 4.408, 22.584], [2.268, 3.155, 24.17], [5.768, 1.68, 22.792], [2.466, 0.11, 16.591], [3.828, 6.373, 17.825], [9.265, 1.684, 22.788], [7.516, 0.566, 23.081], [0.912, 1.195, 17.104], [9.271, 5.474, 19.148], [5.809, 2.396, 19.159], [2.264, 8.4, 24.163], [2.394, 2.507, 18.975], [5.812, 4.044, 20.404], [0.514, 5.818, 23.062], [7.519, 4.442, 24.542], [9.259, 9.659, 22.587], [9.337, 4.028, 20.506], [0.465, 6.704, 19.403], [0.515, 7.248, 24.59], [10.496, 8.825, 14.128], [1.757, 5.46, 16.853], [4.308, 0.793, 17.177], [0.291, 9.388, 15.821], [3.254, 5.993, 11.896], [7.968, 9.435, 16.775], [5.632, 7.431, 19.263], [6.057, 10.332, 18.908], [5.481, 5.993, 15.619], [4.09, 7.474, 16.073], [2.328, 10.436, 18.885], [7.649, 1.519, 19.244], [3.983, 8.343, 14.359], [9.222, 0.214, 18.976], [1.654, 8.896, 13.176], [7.568, 2.969, 20.707], [6.289, 10.376, 16.835], [9.73, 7.282, 14.739], [6.83, 5.22, 16.601], [5.449, 8.65, 16.734], [5.892, 5.395, 11.962], [3.613, 2.042, 12.234], [10.114, 4.046, 13.977], [7.282, 1.454, 17.373], [6.504, 0.198, 14.966]]}, "structure_after_r2SCAN": {"cell_angstrom": [10.5, 10.5, 30.0], "elements": "O O Si O Si O O O O O Si Si O O O O O O O Si O O Si O O O O O Si O O O O Si O Si O Si O O Si O O O Si O O O Si O Si Si Si Si Si O O O O O O O O O Si Si Si Si O Si O Si O O O Hf O O O O O O O Hf Hf O O O O O Hf Hf O O O O O O Hf Hf O O Hf O Hf O O Hf Hf O Hf Hf O O Hf O Hf O O Hf O O O O O O Hf O Hf O O Hf O O O Hf O Hf Hf O O Hf Hf O Ta Ta O O O O O O O Ta O Ta O O O O Ta O Ta O O Sr Sr O O", "tags": "1110110010000111110001001100101010111010100110110100000000110000011111112122121211122221112122111121111112211221122212222121222211221112112221121111111111111111111111111", "positions_angstrom": [[8.64, 4.069, 15.857], [10.16, 4.677, 9.629], [1.356, 0.712, 9.493], [2.556, 7.418, 8.861], [5.388, 6.727, 19.729], [3.754, 0.056, 14.989], [2.048, 0.667, 8.034], [3.734, 3.728, 6.1], [1.324, 9.613, 9.979], [0.396, 8.59, 7.816], [4.088, 7.032, 8.51], [5.14, 9.681, 6.981], [4.251, 5.845, 7.423], [6.204, 1.97, 11.974], [3.862, 5.679, 15.88], [8.076, 3.884, 12.539], [0.166, 7.295, 10.036], [0.598, 5.612, 11.925], [7.866, 5.01, 7.711], [4.957, 4.532, 6.785], [5.914, 10.472, 8.183], [8.256, 10.442, 9.422], [1.022, 4.642, 8.674], [4.654, 8.32, 7.721], [8.726, 2.02, 10.929], [6.22, 9.174, 10.365], [7.579, 8.41, 8.012], [7.849, 2.363, 8.451], [8.233, -0.079, 13.73], [9.134, 9.117, 5.939], [9.725, 9.731, 13.642], [1.551, 3.405, 7.762], [7.17, 4.248, 10.061], [1.189, 8.236, 9.164], [7.308, 9.562, 12.72], [10.074, 5.947, 10.668], [4.692, 9.988, 12.617], [7.139, 3.821, 8.531], [2.187, 3.717, 12.521], [9.204, 5.132, 5.568], [2.107, 4.958, 11.545], [6.347, 9.361, 5.906], [3.873, 10.435, 6.308], [2.136, 4.838, 9.881], [5.953, 9.159, 11.944], [7.524, 7.031, 5.825], [7.681, 4.73, 18.854], [10.374, 1.329, 9.094], [2.306, 0.413, 6.45], [2.15, 1.51, 10.575], [7.704, 5.474, 6.163], [7.001, 9.549, 9.006], [0.225, 5.644, 5.956], [2.143, 3.384, 6.22], [7.676, 8.526, 6.386], [5.615, 3.677, 8.002], [6.231, 4.824, 5.756], [2.024, 1.841, 5.717], [4.904, 6.607, 9.835], [8.466, 1.483, 13.386], [0.423, 7.21, 5.5], [0.58, 5.734, 7.55], [1.295, 9.807, 5.784], [1.266, 4.502, 5.391], [0.193, 8.676, 6.225], [4.845, 6.381, 11.443], [7.432, 4.936, 11.466], [8.815, 1.452, 9.431], [8.565, 6.107, 11.268], [7.718, 2.289, 12.158], [5.403, 7.676, 12.189], [3.949, 9.335, 13.954], [10.654, 6.667, 23.028], [1.914, -0.004, 21.131], [8.904, 9.42, 24.801], [7.157, 8.131, 24.421], [5.389, 2.815, 21.012], [3.659, 4.147, 22.838], [3.724, 7.206, 19.639], [5.408, 1.737, 24.86], [10.633, 7.768, 19.064], [1.479, 3.935, 15.899], [2.912, 4.693, 18.796], [10.661, 2.888, 24.426], [1.906, 0.303, 23.327], [7.162, 4.139, 22.841], [1.91, 1.737, 24.854], [10.614, 2.399, 19.182], [9.038, 6.431, 17.385], [8.79, 5.24, 21.209], [10.655, 8.132, 24.42], [10.636, 9.174, 20.741], [5.402, 9.421, 24.795], [8.906, 6.98, 24.848], [5.398, 5.343, 20.72], [1.538, 6.502, 17.374], [5.458, -0.023, 21.206], [3.594, 8.356, 17.015], [8.906, 5.548, 23.321], [1.873, 1.213, 19.374], [8.896, 0.062, 21.153], [5.398, 7.959, 21.017], [7.183, 8.979, 20.798], [1.991, 5.25, 21.194], [3.606, 8.976, 20.794], [5.403, 6.982, 24.847], [5.406, 4.177, 24.793], [3.621, 3.8, 20.621], [10.447, 7.883, 16.99], [1.902, 9.423, 24.792], [5.405, 5.55, 23.321], [8.928, 6.438, 19.574], [8.985, 7.976, 20.973], [8.91, 1.735, 24.862], [5.407, 0.303, 23.333], [1.908, 4.178, 24.789], [5.416, 1.175, 19.575], [7.16, 9.39, 22.843], [3.657, 6.67, 23.023], [7.161, 2.886, 24.428], [3.659, 1.418, 23.039], [1.914, 2.718, 20.92], [7.156, 6.664, 23.031], [1.786, 7.98, 20.956], [3.654, 9.393, 22.837], [10.658, 4.142, 22.838], [3.659, 2.889, 24.424], [7.159, 1.414, 23.046], [3.766, -0.155, 17.0], [5.366, 6.278, 18.113], [10.657, 1.418, 23.042], [8.908, 0.3, 23.334], [2.222, 0.908, 17.46], [10.626, 5.224, 19.397], [7.18, 2.179, 19.437], [3.655, 8.134, 24.417], [3.73, 2.258, 19.262], [7.172, 3.802, 20.671], [1.905, 5.552, 23.316], [8.911, 4.176, 24.796], [10.65, 9.393, 22.841], [10.685, 3.791, 20.759], [1.81, 6.47, 19.556], [1.907, 6.982, 24.843], [11.215, 8.755, 14.257], [2.517, 4.978, 16.898], [5.584, 0.732, 17.479], [0.958, 9.368, 15.932], [3.335, 6.004, 11.862], [8.904, 9.049, 17.167], [7.042, 7.25, 19.585], [7.272, 10.15, 19.188], [6.595, 6.081, 15.758], [5.059, 7.271, 16.384], [3.757, 10.169, 19.207], [9.007, 1.276, 19.467], [4.779, 8.14, 14.644], [10.57, -0.041, 19.222], [2.44, 8.826, 13.475], [8.945, 2.71, 20.951], [7.406, 10.204, 17.072], [10.574, 7.172, 14.939], [7.727, 5.167, 16.898], [6.242, 8.661, 16.966], [5.94, 5.3, 11.952], [3.827, 1.937, 12.068], [10.447, 3.92, 13.989], [8.592, 1.177, 17.617], [7.561, -0.082, 15.196]]}, "run_times": ["melt and quench of 2 cells with the learned potential PET-MAD, 64 runs (169 atoms): 2,132 to 3,980 s each on 4 vCPUs (AMD EPYC, Intel Xeon).", "r²SCAN relaxation, 128 runs (169 atoms): 130 to 752 s each on 16 vCPUs (AMD EPYC, Intel Xeon).", "HSE06 single point, 4 runs (169 atoms): 419 to 652 s each on 16 vCPUs (AMD EPYC)."]}